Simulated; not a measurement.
{"material": "amorphous La₀.₆Ca₀.₄O₁.₃ on Ge", "family": "amorphous insulators on silicon, germanium and other cubic channels", "design": {"channel": "Ge", "host": "La", "guest": "Ca", "share": 0.4, "nitrogen": 0}, "what": "one periodic stack of amorphous La₀.₆Ca₀.₄O₁.₃ and Ge(001), with two interfaces", "formula": "Ca20La30Ge88O81", "method": "A stack is periodic, with two abrupt interfaces on Ge(001), and has no native oxide, interlayer, hydrogen or fixed charge. The insulator has just enough extra anions to take the electrons of the faces' cut bonds. The insulator was melted and quenched between the faces by the learned potential PET-MAD, with every mass set to 25 u, under restraints that keep the channel whole, its back bonds free of anions, the anions apart and the film unpolarised. Then r²SCAN relaxed it for up to about eight steps at one k-point, with the channel's inner planes held, and lined up the two sides by the potentials at their atoms. The insulator's edges are medians over 6 cells of the glass alone, which PET-MAD quenched and r²SCAN relaxed. They are from PBE0 with 1/ε∞ of exact exchange, in one snapshot of PET-MAD's zero-point and 300 K vibrations. The channel's edges are HSE06's at r²SCAN's lattice, with the valence edge raised as spin–orbit coupling raises r²SCAN's. The code is our DFT code, but for the channel's lattice and spin–orbit shift and the glass's ε∞, which are VASP's.", "check_against_measurements": {"summary": "This method failed its check, against internal photoemission from one group on 12 channels and photoemission from seven groups on silicon. Between channels, a change in the insulator's conduction edge over the channel's valence edge was 0.68 eV off (root mean square), where 0.5 was allowed and predicting no change gives 0.70. A change of insulator was 0.69 eV off for electrons, against 0.64, and 0.87 for holes, against 0.92. Without silica, both were about twice as far off as predicting no change. Against internal photoemission, the conduction edges of insulators other than silica lay 0.5 eV too low on silicon, on average, and 0.5 eV too high on germanium. Barriers for holes were 0.7 eV too high on average, and Al₂O₃'s and HfO₂'s on silicon 0.9 to 2.3 eV too high. Nine of the alloy channels weren't compared, SiGe among them. The channel's gap, which the barrier for electrons subtracts, is unchecked, as are the density, the permittivity and the bonds.", "properties": {}}, "caveats": ["The potential feels no long-range field, and it sets where the ions near the interface end up, and so the interface's dipole. Melting eight pairs again in r²SCAN moved their mean barriers by up to 0.7 eV, and the standard errors leave that out.", "A stack has a gap if r²SCAN gives it over 0.3 eV at its one k-point. The others are averaged in, and the mean is unsound if they are the majority.", "By our own rule, a cell is partly crystallised if its cations' strongest Bragg peak is over half a perfect crystal's. Glassy ones have 0.15 to 0.4 of it, and some lie between.", "The hybrid's gaps of these glasses can miss those of real films by about 2 eV either way. Silica's is 9.9 eV against a measured 8.9 (Afanas'ev and Stesmans, 2000)."], "against_photoemission": "This very pair wasn't compared. In the check's Hf₂La₂O₇ on Ge, the insulator's conduction edge over the channel's valence edge is 0.71 eV above one group's measured value, and the barrier for holes is 0.65 eV below what follows from that group's gap of the insulator. This design may miss by another amount.", "this_stack": {"electron_barrier_ev": 2.553, "hole_barrier_ev": 1.812, "r2scan_gap_at_one_k_point_ev": 0.938}, "mean_of_all_stacks": {"electron_barrier_ev": 2.456, "hole_barrier_ev": 1.91, "percent_with_a_gap": 80.0}, "partly_crystallised": false, "strongest_bragg_peak_of_the_cations": 0.242, "mean_atom_of_the_channel_faces": {"bonds_to_insulator_anions": 2.0, "bonds_to_insulator_cations": 0.0, "bonds_along_the_face": 0.0, "share_with_under_four_bonds": 0.0}, "largest_force_left_ev_angstrom": 0.282, "quench_ps": 13.8, "structure_from_learned_potential": {"lattice_angstrom": [[11.361, 0.0, 0.0], [0.0, 11.361, 0.0], [0.0, 0.0, 34.812]], "sites_fractional": [["Ge", 0.0191, 0.0286, 0.4111], ["Ge", 0.2402, 0.229, 0.4146], ["Ge", 0.9931, 0.4754, 0.4062], ["Ge", 0.2667, 0.7576, 0.413], ["Ge", 0.4846, 0.977, 0.4117], ["Ge", 0.7747, 0.2734, 0.4102], ["Ge", 0.5196, 0.5328, 0.4074], ["Ge", 0.7341, 0.7424, 0.4014], ["Ge", 0.1313, 0.3616, 0.3682], ["Ge", 0.378, 0.124, 0.3717], ["Ge", 0.1246, 0.8755, 0.3722], ["Ge", 0.3729, 0.6302, 0.367], ["Ge", 0.6289, 0.3806, 0.3699], ["Ge", 0.8803, 0.1326, 0.3681], ["Ge", 0.6175, 0.8798, 0.3647], ["Ge", 0.8806, 0.6221, 0.3676], ["Ge", 0.0025, 0.2506, 0.3256], ["Ge", 0.2514, 0.9999, 0.3291], ["Ge", 0.0033, 0.7524, 0.3284], ["Ge", 0.2496, 0.4975, 0.328], ["Ge", 0.5015, 0.2508, 0.3295], ["Ge", 0.7523, 0.0039, 0.3275], ["Ge", 0.498, 0.7505, 0.325], ["Ge", 0.7519, 0.5012, 0.3268], ["Ge", 0.125, 0.125, 0.2856], ["Ge", 0.375, 0.375, 0.2856], ["Ge", 0.125, 0.625, 0.2856], ["Ge", 0.375, 0.875, 0.2856], ["Ge", 0.625, 0.125, 0.2856], ["Ge", 0.875, 0.375, 0.2856], ["Ge", 0.625, 0.625, 0.2856], ["Ge", 0.875, 0.875, 0.2856], ["Ge", 0.0, 0.0, 0.2448], ["Ge", 0.25, 0.25, 0.2448], ["Ge", 0.0, 0.5, 0.2448], ["Ge", 0.25, 0.75, 0.2448], ["Ge", 0.5, 0.0, 0.2448], ["Ge", 0.75, 0.25, 0.2448], ["Ge", 0.5, 0.5, 0.2448], ["Ge", 0.75, 0.75, 0.2448], ["Ge", 0.125, 0.375, 0.204], ["Ge", 0.375, 0.125, 0.204], ["Ge", 0.125, 0.875, 0.204], ["Ge", 0.375, 0.625, 0.204], ["Ge", 0.625, 0.375, 0.204], ["Ge", 0.875, 0.125, 0.204], ["Ge", 0.625, 0.875, 0.204], ["Ge", 0.875, 0.625, 0.204], ["Ge", 0.0, 0.25, 0.1632], ["Ge", 0.25, 0.0, 0.1632], ["Ge", 0.0, 0.75, 0.1632], ["Ge", 0.25, 0.5, 0.1632], ["Ge", 0.5, 0.25, 0.1632], ["Ge", 0.75, 0.0, 0.1632], ["Ge", 0.5, 0.75, 0.1632], ["Ge", 0.75, 0.5, 0.1632], ["Ge", 0.125, 0.125, 0.1224], ["Ge", 0.375, 0.375, 0.1224], ["Ge", 0.125, 0.625, 0.1224], ["Ge", 0.375, 0.875, 0.1224], ["Ge", 0.625, 0.125, 0.1224], ["Ge", 0.875, 0.375, 0.1224], ["Ge", 0.625, 0.625, 0.1224], ["Ge", 0.875, 0.875, 0.1224], ["Ge", 0.0064, 0.9943, 0.0802], ["Ge", 0.254, 0.2467, 0.0808], ["Ge", 0.9993, 0.5011, 0.0829], ["Ge", 0.2555, 0.7456, 0.0814], ["Ge", 0.5032, 0.9969, 0.0809], ["Ge", 0.7537, 0.2488, 0.0806], ["Ge", 0.5028, 0.4995, 0.0789], ["Ge", 0.7542, 0.7447, 0.0798], ["Ge", 0.1298, 0.3821, 0.0443], ["Ge", 0.3799, 0.1219, 0.0392], ["Ge", 0.1348, 0.8681, 0.0395], ["Ge", 0.3754, 0.6237, 0.0379], ["Ge", 0.6397, 0.3817, 0.038], ["Ge", 0.8831, 0.1222, 0.0406], ["Ge", 0.6289, 0.8706, 0.0397], ["Ge", 0.8824, 0.619, 0.0385], ["Ge", 0.0008, 0.2666, 0.0048], ["Ge", 0.2755, 0.9742, 0.998], ["Ge", 0.0287, 0.7248, 0.9994], ["Ge", 0.2297, 0.5119, 0.9989], ["Ge", 0.5281, 0.2358, 0.0021], ["Ge", 0.7445, 0.0101, 0.0003], ["Ge", 0.491, 0.7614, 0.9977], ["Ge", 0.7853, 0.4797, 0.9927], ["O", 0.2568, 0.7024, 0.4601], ["O", 0.8874, 0.9119, 0.7085], ["La", 0.1209, 0.9443, 0.4994], ["Ca", 0.783, 0.7687, 0.6537], ["La", 0.3668, 0.441, 0.7437], ["O", 0.8677, 0.2121, 0.5981], ["O", 0.5341, 0.3734, 0.7139], ["O", 0.9193, 0.6324, 0.5125], ["La", 0.7221, 0.8298, 0.8414], ["O", 0.0259, 0.6723, 0.826], ["O", 0.2597, 0.8913, 0.7117], ["O", 0.0268, 0.9243, 0.7835], ["Ca", 0.0883, 0.3068, 0.7417], ["O", 0.4939, 0.4597, 0.8718], ["La", 0.0869, 0.8969, 0.6705], ["O", 0.1395, 0.1154, 0.4317], ["O", 0.937, 0.8503, 0.6214], ["La", 0.7042, 0.4644, 0.8727], ["La", 0.0464, 0.3321, 0.5953], ["O", 0.7573, 0.2661, 0.8964], ["O", 0.3324, 0.6799, 0.8928], ["O", 0.2899, 0.4374, 0.9596], ["O", 0.5293, 0.2098, 0.7985], ["O", 0.3751, 0.8695, 0.426], ["O", 0.4912, 0.9188, 0.7321], ["La", 0.342, 0.8707, 0.9054], ["O", 0.5297, 0.5119, 0.6078], ["La", 0.9535, 0.4391, 0.5019], ["O", 0.8909, 0.3619, 0.9805], ["O", 0.9948, 0.2475, 0.8004], ["O", 0.706, 0.4526, 0.5135], ["Ca", 0.1763, 0.5535, 0.6656], ["O", 0.2915, 0.0189, 0.8096], ["O", 0.7726, 0.9677, 0.9522], ["O", 0.425, 0.359, 0.5294], ["O", 0.723, 0.3842, 0.6538], ["O", 0.7699, 0.6314, 0.6038], ["O", 0.9503, 0.9926, 0.4545], ["La", 0.4144, 0.9124, 0.6625], ["Ca", 0.7604, 0.7525, 0.9453], ["O", 0.0617, 0.0891, 0.6393], ["Ca", 0.3813, 0.7451, 0.74], ["O", 0.9337, 0.4715, 0.8775], ["O", 0.3875, 0.1198, 0.6764], ["Ca", 0.4894, 0.0339, 0.8312], ["O", 0.2599, 0.3063, 0.7899], ["La", 0.8833, 0.4918, 0.6937], ["O", 0.7681, 0.0875, 0.7745], ["La", 0.5587, 0.5636, 0.6718], ["O", 0.226, 0.3848, 0.7023], ["Ca", 0.2571, 0.4917, 0.4731], ["La", 0.2907, 0.2215, 0.9358], ["O", 0.0711, 0.5097, 0.4479], ["La", 0.7285, 0.4337, 0.5901], ["O", 0.3953, 0.6779, 0.5499], ["Ca", 0.6945, 0.6091, 0.7695], ["O", 0.7563, 0.7997, 0.7763], ["O", 0.1605, 0.6011, 0.5995], ["La", 0.3215, 0.0644, 0.7425], ["Ca", 0.4267, 0.546, 0.9268], ["O", 0.2952, 0.2898, 0.4569], ["O", 0.8892, 0.5505, 0.7589], ["La", 0.97, 0.6723, 0.5787], ["O", 0.6846, 0.0319, 0.8602], ["La", 0.6916, 0.9529, 0.7311], ["La", 0.9571, 0.3037, 0.9127], ["La", 0.0242, 0.6652, 0.8889], ["O", 0.3674, 0.6017, 0.694], ["Ca", 0.573, 0.7009, 0.584], ["O", 0.775, 0.8101, 0.4445], ["O", 0.8565, 0.79, 0.8896], ["La", 0.9673, 0.0286, 0.5865], ["Ca", 0.8466, 0.2177, 0.6641], ["O", 0.9802, 0.1271, 0.8786], ["Ca", 0.9463, 0.4599, 0.8112], ["O", 0.1376, 0.1284, 0.7232], ["O", 0.68, 0.1374, 0.6966], ["O", 0.0586, 0.8463, 0.5494], ["O", 0.0796, 0.2259, 0.9632], ["La", 0.2609, 0.2322, 0.5326], ["Ca", 0.2425, 0.78, 0.5748], ["O", 0.7277, 0.6351, 0.7011], ["O", 0.6683, 0.633, 0.8378], ["La", 0.6232, 0.1214, 0.9169], ["O", 0.548, 0.7074, 0.9543], ["O", 0.7166, 0.2066, 0.4514], ["Ca", 0.9782, 0.9494, 0.9158], ["O", 0.1353, 0.8559, 0.8861], ["O", 0.4992, 0.5915, 0.769], ["O", 0.2513, 0.8737, 0.63], ["O", 0.7594, 0.3713, 0.8156], ["O", 0.2321, 0.276, 0.8787], ["O", 0.2534, 0.299, 0.5966], ["La", 0.7347, 0.6582, 0.492], ["Ca", 0.5449, 0.2423, 0.6674], ["La", 0.4478, 0.6482, 0.8335], ["O", 0.4328, 0.0953, 0.8926], ["O", 0.6246, 0.7769, 0.5254], ["O", 0.6324, 0.1193, 0.9891], ["O", 0.4997, 0.8419, 0.853], ["Ca", 0.9585, 0.0715, 0.7484], ["O", 0.127, 0.6164, 0.9777], ["Ca", 0.3485, 0.492, 0.5768], ["O", 0.492, 0.2692, 0.9541], ["La", 0.9489, 0.7492, 0.7526], ["La", 0.434, 0.8015, 0.4969], ["O", 0.0228, 0.6703, 0.692], ["La", 0.1686, 0.8383, 0.8181], ["La", 0.8177, 0.1711, 0.8342], ["O", 0.0235, 0.3929, 0.6549], ["O", 0.464, 0.4982, 0.4533], ["O", 0.5486, 0.9909, 0.4572], ["O", 0.8794, 0.3812, 0.4295], ["La", 0.6804, 0.2721, 0.7543], ["O", 0.3859, 0.8697, 0.979], ["O", 0.8852, 0.2969, 0.723], ["La", 0.5615, 0.3457, 0.4865], ["O", 0.2316, 0.0184, 0.9518], ["O", 0.3047, 0.9196, 0.524], ["Ca", 0.2128, 0.2168, 0.6617], ["O", 0.9216, 0.4605, 0.5678], ["La", 0.151, 0.166, 0.8307], ["Ca", 0.7468, 0.0028, 0.4591], ["O", 0.1461, 0.3962, 0.5228], ["O", 0.0935, 0.1099, 0.5381], ["O", 0.7581, 0.5421, 0.9476], ["O", 0.9617, 0.7823, 0.9584], ["O", 0.5746, 0.7848, 0.6444], ["O", 0.6327, 0.6353, 0.4239], ["Ca", 0.4043, 0.3094, 0.8381], ["O", 0.2896, 0.7029, 0.7938]]}, "structure_after_r2scan": {"lattice_angstrom": [[11.361, 0.0, 0.0], [0.0, 11.361, 0.0], [0.0, 0.0, 34.812]], "sites_fractional": [["Ge", 0.0118, 0.0316, 0.4081], ["Ge", 0.233, 0.2305, 0.4128], ["Ge", 0.9862, 0.4767, 0.4055], ["Ge", 0.2642, 0.7597, 0.4097], ["Ge", 0.4806, 0.9787, 0.4091], ["Ge", 0.7667, 0.2742, 0.4092], ["Ge", 0.5124, 0.5328, 0.4048], ["Ge", 0.7283, 0.7437, 0.4011], ["Ge", 0.1257, 0.3652, 0.3675], ["Ge", 0.3729, 0.1254, 0.3706], ["Ge", 0.12, 0.877, 0.3714], ["Ge", 0.3692, 0.6311, 0.3647], ["Ge", 0.6231, 0.3803, 0.3689], ["Ge", 0.8747, 0.1361, 0.3665], ["Ge", 0.6163, 0.8805, 0.3635], ["Ge", 0.8767, 0.6251, 0.3679], ["Ge", 0.0014, 0.2511, 0.3246], ["Ge", 0.2491, 0.9988, 0.3283], ["Ge", 0.0015, 0.7515, 0.3275], ["Ge", 0.2475, 0.4964, 0.3266], ["Ge", 0.4992, 0.2496, 0.3283], ["Ge", 0.7515, 0.0033, 0.3263], ["Ge", 0.4975, 0.7502, 0.324], ["Ge", 0.7505, 0.5008, 0.3267], ["Ge", 0.125, 0.125, 0.2856], ["Ge", 0.375, 0.375, 0.2856], ["Ge", 0.125, 0.625, 0.2856], ["Ge", 0.375, 0.875, 0.2856], ["Ge", 0.625, 0.125, 0.2856], ["Ge", 0.875, 0.375, 0.2856], ["Ge", 0.625, 0.625, 0.2856], ["Ge", 0.875, 0.875, 0.2856], ["Ge", 0.0, 0.0, 0.2448], ["Ge", 0.25, 0.25, 0.2448], ["Ge", 0.0, 0.5, 0.2448], ["Ge", 0.25, 0.75, 0.2448], ["Ge", 0.5, 0.0, 0.2448], ["Ge", 0.75, 0.25, 0.2448], ["Ge", 0.5, 0.5, 0.2448], ["Ge", 0.75, 0.75, 0.2448], ["Ge", 0.125, 0.375, 0.204], ["Ge", 0.375, 0.125, 0.204], ["Ge", 0.125, 0.875, 0.204], ["Ge", 0.375, 0.625, 0.204], ["Ge", 0.625, 0.375, 0.204], ["Ge", 0.875, 0.125, 0.204], ["Ge", 0.625, 0.875, 0.204], ["Ge", 0.875, 0.625, 0.204], ["Ge", 0.0, 0.25, 0.1632], ["Ge", 0.25, 0.0, 0.1632], ["Ge", 0.0, 0.75, 0.1632], ["Ge", 0.25, 0.5, 0.1632], ["Ge", 0.5, 0.25, 0.1632], ["Ge", 0.75, 0.0, 0.1632], ["Ge", 0.5, 0.75, 0.1632], ["Ge", 0.75, 0.5, 0.1632], ["Ge", 0.125, 0.125, 0.1224], ["Ge", 0.375, 0.375, 0.1224], ["Ge", 0.125, 0.625, 0.1224], ["Ge", 0.375, 0.875, 0.1224], ["Ge", 0.625, 0.125, 0.1224], ["Ge", 0.875, 0.375, 0.1224], ["Ge", 0.625, 0.625, 0.1224], ["Ge", 0.875, 0.875, 0.1224], ["Ge", 0.0027, 0.9973, 0.0802], ["Ge", 0.2512, 0.2483, 0.0816], ["Ge", 0.9975, 0.5016, 0.0836], ["Ge", 0.2512, 0.7496, 0.0813], ["Ge", 0.5008, 0.9995, 0.0815], ["Ge", 0.7517, 0.2493, 0.0812], ["Ge", 0.5017, 0.4998, 0.08], ["Ge", 0.7517, 0.7468, 0.0805], ["Ge", 0.1223, 0.3782, 0.0448], ["Ge", 0.3767, 0.1249, 0.0399], ["Ge", 0.129, 0.8721, 0.0384], ["Ge", 0.371, 0.6221, 0.0397], ["Ge", 0.6359, 0.3807, 0.0389], ["Ge", 0.877, 0.1235, 0.04], ["Ge", 0.6246, 0.8721, 0.0405], ["Ge", 0.8783, 0.6192, 0.0396], ["Ge", 0.9918, 0.2679, 0.0037], ["Ge", 0.275, 0.9792, 0.9984], ["Ge", 0.0218, 0.7248, 0.9997], ["Ge", 0.2228, 0.5111, 0.0014], ["Ge", 0.5227, 0.2377, 0.0026], ["Ge", 0.7346, 0.0135, 0.0003], ["Ge", 0.4839, 0.761, 0.0], ["Ge", 0.7809, 0.4786, 0.9941], ["O", 0.248, 0.7024, 0.4559], ["O", 0.8369, 0.9001, 0.706], ["La", 0.0922, 0.9451, 0.4994], ["Ca", 0.7437, 0.7847, 0.6539], ["La", 0.3426, 0.441, 0.7432], ["O", 0.8673, 0.1996, 0.5968], ["O", 0.5146, 0.3868, 0.7124], ["O", 0.8891, 0.6362, 0.5104], ["La", 0.6884, 0.8244, 0.8448], ["O", 0.9819, 0.6798, 0.8223], ["O", 0.2296, 0.8963, 0.7119], ["O", 0.9992, 0.9152, 0.7723], ["Ca", 0.0363, 0.3302, 0.7398], ["O", 0.4803, 0.4547, 0.8765], ["La", 0.0578, 0.868, 0.6745], ["O", 0.1309, 0.1177, 0.4287], ["O", 0.909, 0.844, 0.6214], ["La", 0.6862, 0.4634, 0.8769], ["La", 0.0209, 0.3463, 0.5954], ["O", 0.7433, 0.2629, 0.8962], ["O", 0.3128, 0.6608, 0.9004], ["O", 0.2819, 0.4332, 0.9632], ["O", 0.4987, 0.1701, 0.7845], ["O", 0.3754, 0.867, 0.4225], ["O", 0.4598, 0.9177, 0.7312], ["La", 0.3123, 0.8481, 0.9078], ["O", 0.4938, 0.5221, 0.6051], ["La", 0.9327, 0.4449, 0.5009], ["O", 0.887, 0.3668, 0.9798], ["O", 0.9759, 0.293, 0.8039], ["O", 0.6794, 0.4519, 0.5097], ["Ca", 0.1449, 0.552, 0.6668], ["O", 0.2624, 0.032, 0.8122], ["O", 0.765, 0.9666, 0.9533], ["O", 0.4009, 0.3637, 0.5274], ["O", 0.6925, 0.376, 0.648], ["O", 0.7333, 0.6377, 0.603], ["O", 0.9366, 0.9962, 0.4502], ["La", 0.3756, 0.9204, 0.6639], ["Ca", 0.7486, 0.7512, 0.9484], ["O", 0.0203, 0.0825, 0.6556], ["Ca", 0.3449, 0.7518, 0.7434], ["O", 0.9073, 0.4766, 0.8783], ["O", 0.3581, 0.1296, 0.6785], ["Ca", 0.4581, 0.0272, 0.8324], ["O", 0.2797, 0.3352, 0.7997], ["La", 0.8382, 0.4964, 0.6895], ["O", 0.7694, 0.1, 0.7708], ["La", 0.5176, 0.5807, 0.6692], ["O", 0.1917, 0.3905, 0.7044], ["Ca", 0.2447, 0.493, 0.4737], ["La", 0.2817, 0.2318, 0.9322], ["O", 0.0606, 0.5107, 0.4475], ["La", 0.6901, 0.4448, 0.5869], ["O", 0.3631, 0.6808, 0.5464], ["Ca", 0.6486, 0.6134, 0.7683], ["O", 0.7118, 0.8035, 0.7792], ["O", 0.1303, 0.6012, 0.5993], ["La", 0.3174, 0.0782, 0.746], ["Ca", 0.4252, 0.5361, 0.9325], ["O", 0.2872, 0.2917, 0.455], ["O", 0.8372, 0.54, 0.7562], ["La", 0.9377, 0.6766, 0.5789], ["O", 0.6571, 0.034, 0.858], ["La", 0.6588, 0.964, 0.7346], ["La", 0.9617, 0.2979, 0.9079], ["La", 0.9989, 0.665, 0.8858], ["O", 0.3323, 0.6121, 0.6951], ["Ca", 0.5404, 0.7101, 0.5825], ["O", 0.7585, 0.8121, 0.4448], ["O", 0.8311, 0.7887, 0.8914], ["La", 0.9725, 0.0253, 0.5937], ["Ca", 0.817, 0.2117, 0.6601], ["O", 0.9597, 0.1169, 0.8748], ["Ca", 0.9002, 0.4749, 0.8119], ["O", 0.1259, 0.1576, 0.7375], ["O", 0.65, 0.1406, 0.6948], ["O", 0.0353, 0.8451, 0.5498], ["O", 0.0669, 0.2191, 0.9631], ["La", 0.2371, 0.2319, 0.5334], ["Ca", 0.2135, 0.7804, 0.5751], ["O", 0.6878, 0.6451, 0.6995], ["O", 0.6351, 0.6295, 0.8387], ["La", 0.6088, 0.13, 0.9146], ["O", 0.5404, 0.7054, 0.9572], ["O", 0.7073, 0.2095, 0.4503], ["Ca", 0.9527, 0.949, 0.9138], ["O", 0.1112, 0.8499, 0.8864], ["O", 0.4554, 0.5935, 0.7725], ["O", 0.2088, 0.8812, 0.6292], ["O", 0.7113, 0.3603, 0.8177], ["O", 0.1618, 0.2898, 0.8864], ["O", 0.2233, 0.2948, 0.5958], ["La", 0.7045, 0.6585, 0.4914], ["Ca", 0.5175, 0.2513, 0.6664], ["La", 0.4158, 0.6389, 0.8376], ["O", 0.425, 0.1566, 0.8828], ["O", 0.597, 0.7845, 0.5243], ["O", 0.6229, 0.1204, 0.9882], ["O", 0.4652, 0.8404, 0.8606], ["Ca", 0.9426, 0.066, 0.7366], ["O", 0.1229, 0.6167, 0.9806], ["Ca", 0.3176, 0.4961, 0.5743], ["O", 0.4846, 0.2776, 0.9558], ["La", 0.9009, 0.7454, 0.7529], ["La", 0.409, 0.8088, 0.4963], ["O", 0.9928, 0.6664, 0.6936], ["La", 0.1318, 0.8636, 0.8165], ["La", 0.8034, 0.1702, 0.8322], ["O", 0.9929, 0.4065, 0.6552], ["O", 0.4517, 0.4988, 0.4499], ["O", 0.5393, 0.0023, 0.4544], ["O", 0.8715, 0.3823, 0.4272], ["La", 0.6657, 0.2748, 0.7498], ["O", 0.3769, 0.8657, 0.9816], ["O", 0.8531, 0.2967, 0.7178], ["La", 0.5366, 0.3413, 0.4833], ["O", 0.2442, 0.028, 0.9519], ["O", 0.2798, 0.9279, 0.522], ["Ca", 0.1773, 0.2144, 0.6691], ["O", 0.8887, 0.4652, 0.566], ["La", 0.1448, 0.2067, 0.8252], ["Ca", 0.7365, 0.0054, 0.4598], ["O", 0.1245, 0.4002, 0.5222], ["O", 0.0732, 0.1062, 0.5375], ["O", 0.7389, 0.5422, 0.9509], ["O", 0.952, 0.7759, 0.9585], ["O", 0.5323, 0.7914, 0.6422], ["O", 0.6272, 0.6324, 0.4208], ["Ca", 0.4406, 0.3014, 0.8346], ["O", 0.2682, 0.7334, 0.8023]]}, "definitions": "The barrier for holes is the channel's valence edge less the insulator's, and that for electrons is the insulator's conduction edge less the channel's. By our own rule, the glass's valence edge passes over one filled level for every 20 anions, which in oxides usually puts it 0.2 to 0.7 eV under the highest, and with nitrogen can put it further. Its conduction edge passes over up to as many empty levels that are spread over fewer than ten atoms.", "run_times": ["r²SCAN and HSE06 on the channel's crystal in our DFT code (8 atoms): 44 s on 16 vCPUs (Intel Xeon).", "melt, quench and vibrations of the glass with PET-MAD, 6 runs (99 atoms): 762 to 4,415 s each on 4 vCPUs (AMD EPYC, Intel Xeon).", "r²SCAN relaxation of the glass in our DFT code, 6 runs (99 atoms): 246 to 858 s each on 16 vCPUs (AMD EPYC, Intel Xeon).", "levels of the glass in our DFT code, once with HSE06 and twice with dielectric-dependent PBE0, 6 runs (99 atoms): 327 to 1,084 s each on 16 vCPUs (AMD EPYC, Intel Xeon).", "melt and quench of the insulator on the channel with PET-MAD, 10 runs (219 atoms): 725 to 1,985 s each on 16 vCPUs (AMD EPYC, Intel Xeon).", "r²SCAN relaxation of the stack in our DFT code, 10 runs (219 atoms): 311 to 862 s each on 16 vCPUs (AMD EPYC, Intel Xeon)."]}